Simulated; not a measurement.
{"material": "amorphous Hf₀.₉Mg₀.₁O₁.₉ on InSb", "family": "amorphous insulators on silicon, germanium and other cubic channels", "design": {"channel": "InSb", "host": "Hf", "guest": "Mg", "share": 0.1, "nitrogen": 0}, "what": "one cell of amorphous Hf₀.₉Mg₀.₁O₁.₉", "formula": "Hf32Mg4O68", "method": "Quenched from the melt with the learned potential PET-MAD, which also gave the vibrations, and relaxed with its cell in r²SCAN (our DFT code). The gap with vibrations is from one snapshot, so its difference from the gap at rest is noisy. A gap is at Γ. It passes over one filled level for every 20 anions, and up to as many empty ones that are spread over fewer than ten atoms. The optical permittivity is from r²SCAN in VASP.", "check_against_measurements": {"summary": "This method failed its check, against internal photoemission from one group on 12 channels and photoemission from seven groups on silicon. Between channels, a change in the insulator's conduction edge over the channel's valence edge was 0.68 eV off (root mean square), where 0.5 was allowed and predicting no change gives 0.70. A change of insulator was 0.69 eV off for electrons, against 0.64, and 0.87 for holes, against 0.92. Without silica, both were about twice as far off as predicting no change. Against internal photoemission, the conduction edges of insulators other than silica lay 0.5 eV too low on silicon, on average, and 0.5 eV too high on germanium. Barriers for holes were 0.7 eV too high on average, and Al₂O₃'s and HfO₂'s on silicon 0.9 to 2.3 eV too high. Nine of the alloy channels weren't compared, SiGe among them. The channel's gap, which the barrier for electrons subtracts, is unchecked, as are the density, the permittivity and the bonds.", "properties": {}}, "caveats": ["By our own rule, a cell is partly crystallised if its cations' strongest Bragg peak is over half a perfect crystal's. Glassy ones have 0.15 to 0.4 of it, and some lie between.", "The hybrid's gaps of these glasses can miss those of real films by about 2 eV either way. Silica's is 9.9 eV against a measured 8.9 (Afanas'ev and Stesmans, 2000)."], "quench_ps": 13.8, "partly_crystallised": false, "density_g_cm3": 8.94, "optical_permittivity_zz": 4.185, "gap_ev": {"r2scan": 4.561, "hse06": 5.634, "dielectric_dependent_pbe0": 6.293, "dielectric_dependent_pbe0_with_vibrations": 5.755}, "cations": {"Hf": {"anions_around": 6.688, "median_bond_angstrom": 2.125}, "Mg": {"anions_around": 5.0, "median_bond_angstrom": 2.085}}, "largest_force_left_ev_angstrom": 0.034, "structure_from_learned_potential": {"lattice_angstrom": [[10.875, 0.0, 0.0], [0.0, 10.875, 0.0], [0.0, 0.0, 10.875]], "sites_fractional": [["O", 0.0775, 0.3454, 0.2433], ["O", 0.1569, 0.523, 0.6765], ["Hf", 0.6051, 0.6011, 0.9664], ["O", 0.5602, 0.4638, 0.376], ["Hf", 0.165, 0.1791, 0.8963], ["Mg", 0.2332, 0.6418, 0.5547], ["O", 0.242, 0.8132, 0.6475], ["O", 0.716, 0.4545, 0.8857], ["Mg", 0.2154, 0.4194, 0.358], ["O", 0.0599, 0.2969, 0.002], ["O", 0.2149, 0.025, 0.7826], ["O", 0.5902, 0.7911, 0.0014], ["Hf", 0.9099, 0.6822, 0.0238], ["O", 0.2639, 0.1516, 0.0553], ["O", 0.5024, 0.2353, 0.9704], ["Hf", 0.5675, 0.0481, 0.5964], ["Hf", 0.4096, 0.5854, 0.274], ["O", 0.6441, 0.4286, 0.6517], ["Hf", 0.6905, 0.844, 0.1627], ["O", 0.6838, 0.6181, 0.5387], ["Hf", 0.1143, 0.4744, 0.0888], ["O", 0.4978, 0.1652, 0.7288], ["Hf", 0.1807, 0.8868, 0.9105], ["Hf", 0.4177, 0.7828, 0.716], ["O", 0.4342, 0.9718, 0.9682], ["Hf", 0.9184, 0.6909, 0.4407], ["O", 0.4928, 0.9273, 0.1927], ["O", 0.9965, 0.214, 0.7945], ["O", 0.9391, 0.4502, 0.7589], ["O", 0.8117, 0.2116, 0.0217], ["O", 0.0832, 0.4069, 0.4773], ["Mg", 0.6133, 0.9516, 0.8949], ["O", 0.9897, 0.0061, 0.5798], ["Hf", 0.1767, 0.9881, 0.5868], ["O", 0.8519, 0.6535, 0.8519], ["O", 0.2227, 0.5676, 0.2288], ["Hf", 0.0658, 0.342, 0.6463], ["Hf", 0.3493, 0.2268, 0.608], ["O", 0.8572, 0.8535, 0.0703], ["O", 0.5332, 0.2075, 0.5013], ["O", 0.3638, 0.0381, 0.5499], ["Hf", 0.3826, 0.9522, 0.3602], ["Hf", 0.4445, 0.0985, 0.0956], ["O", 0.9189, 0.6477, 0.6214], ["Hf", 0.879, 0.3439, 0.914], ["O", 0.9319, 0.4877, 0.0311], ["O", 0.804, 0.0049, 0.8244], ["Hf", 0.7552, 0.5673, 0.711], ["O", 0.2044, 0.9252, 0.4057], ["O", 0.3397, 0.7713, 0.2778], ["O", 0.6072, 0.6568, 0.7833], ["O", 0.9827, 0.8491, 0.3384], ["Hf", 0.7122, 0.5287, 0.2641], ["Hf", 0.0261, 0.622, 0.772], ["O", 0.5756, 0.2068, 0.2013], ["O", 0.2304, 0.3067, 0.7706], ["O", 0.3349, 0.7748, 0.8866], ["O", 0.482, 0.7252, 0.5433], ["O", 0.0427, 0.6635, 0.1461], ["Hf", 0.1469, 0.7609, 0.2705], ["O", 0.8731, 0.164, 0.3644], ["O", 0.3768, 0.3946, 0.2308], ["O", 0.375, 0.1159, 0.2809], ["Hf", 0.8609, 0.1236, 0.6894], ["Hf", 0.2923, 0.4798, 0.8182], ["O", 0.5462, 0.9334, 0.4477], ["O", 0.939, 0.0852, 0.1631], ["O", 0.4328, 0.6219, 0.0763], ["O", 0.7452, 0.063, 0.5602], ["O", 0.4779, 0.4674, 0.8907], ["Hf", 0.8787, 0.9828, 0.4189], ["O", 0.7381, 0.9739, 0.2913], ["Hf", 0.9344, 0.3403, 0.384], ["Hf", 0.766, 0.1634, 0.203], ["O", 0.3236, 0.3027, 0.4461], ["Hf", 0.4784, 0.278, 0.3463], ["O", 0.0628, 0.0299, 0.9609], ["Hf", 0.4025, 0.808, 0.0698], ["O", 0.1055, 0.6728, 0.4288], ["O", 0.0419, 0.7784, 0.8811], ["O", 0.2757, 0.4095, 0.0018], ["Hf", 0.5815, 0.3219, 0.7923], ["O", 0.5492, 0.9134, 0.7266], ["O", 0.4229, 0.3879, 0.6732], ["Hf", 0.4485, 0.3839, 0.059], ["O", 0.8028, 0.8348, 0.5076], ["O", 0.8696, 0.5171, 0.3812], ["O", 0.7437, 0.6426, 0.0984], ["O", 0.1665, 0.1795, 0.59], ["O", 0.9112, 0.2771, 0.5685], ["O", 0.7509, 0.245, 0.781], ["O", 0.3743, 0.6038, 0.6999], ["Hf", 0.5033, 0.5317, 0.5651], ["O", 0.2186, 0.8564, 0.0918], ["O", 0.6886, 0.0134, 0.0621], ["Hf", 0.8774, 0.0249, 0.9947], ["O", 0.1405, 0.5577, 0.9104], ["O", 0.3466, 0.5484, 0.4471], ["O", 0.777, 0.7141, 0.3107], ["Mg", 0.0893, 0.1843, 0.1509], ["O", 0.6, 0.4688, 0.1204], ["O", 0.5676, 0.6942, 0.2808], ["Hf", 0.6402, 0.7713, 0.4447], ["O", 0.7851, 0.3492, 0.2518]]}, "structure_after_r2scan": {"lattice_angstrom": [[10.898, 0.066, 0.155], [0.066, 10.848, -0.017], [0.155, -0.017, 10.839]], "sites_fractional": [["O", 0.0767, 0.3479, 0.2396], ["O", 0.1538, 0.523, 0.6729], ["Hf", 0.6108, 0.5976, 0.9748], ["O", 0.5588, 0.4615, 0.3776], ["Hf", 0.1658, 0.1774, 0.8926], ["Mg", 0.2321, 0.6517, 0.5599], ["O", 0.153, 0.7953, 0.6858], ["O", 0.7162, 0.4537, 0.8877], ["Mg", 0.2137, 0.4256, 0.3566], ["O", 0.0603, 0.2976, 0.9979], ["O", 0.2225, 0.0235, 0.7776], ["O", 0.594, 0.791, 0.9953], ["Hf", 0.9135, 0.6775, 0.0185], ["O", 0.2649, 0.1604, 0.053], ["O", 0.5035, 0.2414, 0.974], ["Hf", 0.564, 0.0485, 0.5944], ["Hf", 0.4124, 0.5884, 0.2718], ["O", 0.6427, 0.4267, 0.6529], ["Hf", 0.689, 0.8438, 0.1646], ["O", 0.687, 0.6131, 0.5381], ["Hf", 0.1079, 0.4751, 0.0888], ["O", 0.4924, 0.1688, 0.728], ["Hf", 0.1807, 0.8778, 0.8936], ["Hf", 0.4763, 0.7621, 0.7437], ["O", 0.4447, 0.9786, 0.9694], ["Hf", 0.9231, 0.6864, 0.4342], ["O", 0.4927, 0.9292, 0.1923], ["O", 0.9955, 0.2108, 0.7922], ["O", 0.9323, 0.4466, 0.7546], ["O", 0.8184, 0.2059, 0.0218], ["O", 0.079, 0.4034, 0.4741], ["Mg", 0.6263, 0.9627, 0.8987], ["O", 0.9869, 0.0105, 0.575], ["Hf", 0.1696, 0.9864, 0.594], ["O", 0.854, 0.6556, 0.844], ["O", 0.225, 0.5702, 0.2248], ["Hf", 0.0608, 0.3446, 0.6452], ["Hf", 0.3448, 0.2282, 0.608], ["O", 0.8561, 0.8465, 0.076], ["O", 0.5296, 0.2079, 0.4991], ["O", 0.3617, 0.0375, 0.5523], ["Hf", 0.3839, 0.9518, 0.3638], ["Hf", 0.4436, 0.103, 0.0987], ["O", 0.9193, 0.6365, 0.6128], ["Hf", 0.8796, 0.3418, 0.9135], ["O", 0.9259, 0.4839, 0.0337], ["O", 0.8109, 0.0037, 0.8273], ["Hf", 0.7697, 0.5531, 0.707], ["O", 0.2122, 0.9084, 0.4241], ["O", 0.3408, 0.7739, 0.2697], ["O", 0.6134, 0.653, 0.7853], ["O", 0.9892, 0.8482, 0.3355], ["Hf", 0.7133, 0.5273, 0.2637], ["Hf", 0.033, 0.6534, 0.7585], ["O", 0.5764, 0.199, 0.2054], ["O", 0.2272, 0.3085, 0.7674], ["O", 0.3457, 0.7805, 0.8809], ["O", 0.4928, 0.7301, 0.559], ["O", 0.037, 0.6567, 0.15], ["Hf", 0.1497, 0.7552, 0.2641], ["O", 0.8756, 0.162, 0.3612], ["O", 0.3744, 0.3956, 0.2313], ["O", 0.3681, 0.1161, 0.285], ["Hf", 0.858, 0.124, 0.6888], ["Hf", 0.2844, 0.4859, 0.8105], ["O", 0.5463, 0.931, 0.4471], ["O", 0.9433, 0.0789, 0.161], ["O", 0.4354, 0.6267, 0.0744], ["O", 0.7429, 0.0628, 0.5607], ["O", 0.4769, 0.4726, 0.8877], ["Hf", 0.8804, 0.9813, 0.4162], ["O", 0.7397, 0.9703, 0.2934], ["Hf", 0.9322, 0.338, 0.3844], ["Hf", 0.767, 0.161, 0.201], ["O", 0.3225, 0.3116, 0.4497], ["Hf", 0.4775, 0.2804, 0.3459], ["O", 0.0718, 0.0276, 0.957], ["Hf", 0.4024, 0.8136, 0.0668], ["O", 0.1086, 0.666, 0.4245], ["O", 0.0259, 0.7888, 0.9001], ["O", 0.2691, 0.4232, 0.9961], ["Hf", 0.5775, 0.3217, 0.793], ["O", 0.5663, 0.9201, 0.7304], ["O", 0.4185, 0.3932, 0.6724], ["Hf", 0.4383, 0.392, 0.0546], ["O", 0.8087, 0.8314, 0.508], ["O", 0.8701, 0.5149, 0.3754], ["O", 0.7426, 0.64, 0.0994], ["O", 0.1636, 0.1771, 0.5892], ["O", 0.9067, 0.2779, 0.5683], ["O", 0.7456, 0.242, 0.7845], ["O", 0.3667, 0.6149, 0.698], ["Hf", 0.5039, 0.5301, 0.5627], ["O", 0.2177, 0.85, 0.0806], ["O", 0.6958, 0.0122, 0.0653], ["Hf", 0.8879, 0.0127, 0.9957], ["O", 0.1251, 0.5686, 0.9031], ["O", 0.3499, 0.5625, 0.447], ["O", 0.7798, 0.7134, 0.3094], ["Mg", 0.0891, 0.1855, 0.148], ["O", 0.5911, 0.4698, 0.1262], ["O", 0.569, 0.6941, 0.2883], ["Hf", 0.6477, 0.7708, 0.4483], ["O", 0.7813, 0.3463, 0.2529]]}, "run_times": ["r²SCAN and HSE06 on the channel's crystal in our DFT code (8 atoms): 59 s on 16 vCPUs (AMD EPYC).", "melt, quench and vibrations of the glass with PET-MAD, 6 runs (104 atoms): 1,799 to 2,653 s each on 4 vCPUs (AMD EPYC).", "r²SCAN relaxation of the glass in our DFT code, 6 runs (104 atoms): 200 to 712 s each on 16 vCPUs (AMD EPYC).", "levels of the glass in our DFT code, once with HSE06 and twice with dielectric-dependent PBE0, 6 runs (104 atoms): 451 to 629 s each on 16 vCPUs (AMD EPYC).", "melt and quench of the insulator on the channel with PET-MAD, 10 runs (277 atoms): 995 to 1,517 s each on 16 vCPUs (AMD EPYC).", "r²SCAN relaxation of the stack in our DFT code, 10 runs (277 atoms): 444 to 1,409 s each on 16 vCPUs (AMD EPYC, Intel Xeon)."]}